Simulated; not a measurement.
{"formula": "Na2MgSiO4", "space_group": "Pna2_1", "property": "effective masses", "method": {"name": "r²SCAN without spin–orbit coupling or phonons, as the bare bands' conductivity masses, averaged over each edge's carriers at 300 K", "program": "The DFT code and BoltzTraP2 26.3.1", "known_error": "We have no test on bands as narrow as its holes', whose masses depend strongly on the functional, and whose real carriers often hop as small polarons, while in our tests the electrons' masses of 12 semiconductors were 8% off HSE06's."}, "notes": ["A carrier's mass is the harmonic mean over directions.", "The distance to the next band is the least at one k-point, among the states within 0.1 eV of the edge.", "Values are capped at 50 mₑ. A heavier mass is only rough, and the interpolation's noise can make it far too light.", "Coordinates of k are in the reciprocal axes of the conventional cell.", "The remaining notes are on the crystal's structure and ground state.", "The gap in r²SCAN is typically 20 to 30% too narrow, by our tests."], "values": {"electron_mass_mₑ": 0.46, "electron_masses_by_direction_mₑ": {"along a": 0.46, "along c": 0.47, "along b": 0.47}, "electron_density_of_states_mass_mₑ": 0.46, "effective_density_of_conduction_states_at_300_K_per_cm3": 7.8e+18, "conduction_bottom_at": "Γ", "distance_to_the_next_conduction_band_eV": 1.55, "hole_mass_mₑ": 13, "hole_masses_by_direction_mₑ": {"along c": 6.8, "along b": 12, "along a": "over 50"}, "hole_density_of_states_mass_mₑ": 21, "effective_density_of_valence_states_at_300_K_per_cm3": 2.4e+21, "valence_top_at": "zone-boundary point k = (0.5, 0.5, 0.5)", "distance_to_the_next_valence_band_eV": 0.0}, "structure": {"cell": {"a": 10.91, "b": 5.267, "c": 7.038}, "sites": [["Na", "4a", 0.0892, 0.237, 0], ["Na", "4a", 0.1572, 0.7088, 0.2461], ["Mg", "4a", 0.1577, 0.6979, 0.75], ["Si", "4a", 0.0939, 0.194, 0.498], ["O", "4a", 0.0526, 0.7473, 0.9696], ["O", "4a", 0.111, 0.8875, 0.5273], ["O", "4a", 0.1444, 0.338, 0.6884], ["O", "4a", 0.1707, 0.2778, 0.3074]], "relaxed_in": "r²SCAN", "starting_structure": "a measured one from the Crystallography Open Database"}, "ground_state": {"method": "r²SCAN", "program": "dft", "energy_above_hull_meV_per_atom": 0, "magnetic_order": "none"}, "notes_on_the_results": {"notes": ["Holes, whose edge lies at the zone-boundary point k = (0.5, 0.5, 0.5): 6.81 mₑ along c, 12.0 along b and 250 along a, with a harmonic mean of 12.8. Their density-of-states mass, with all bands and valleys, is 21.0 mₑ. Two bands meet at the edge, to within 5 meV."]}, "run_times": {"this_property": ["r²SCAN single point with band energies, 6 runs (32 atoms, 36 k-points): from 15 s (bands at 27 k-points) to 1.8 min (bands at 320 k-points) on 16 vCPUs (AMD EPYC), summing to 5.3 min.", "r²SCAN single point with band energies (32 atoms, 36 k-points, bands at 1 k-point): 20 s on 4 vCPUs (AMD EPYC).", "BoltzTraP2, band interpolation and Boltzmann transport (32 atoms, 13 bands, 458 irreducible k-points): 7 s on 4 vCPUs (AMD EPYC).", "Together these used 87 vCPU-minutes."]}}